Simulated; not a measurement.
{"formula": "Y3Si5", "space_group": "Fdd2", "property": "orbital make-up of the electronic states", "method": {"name": "r²SCAN, with Löwdin's projections of the states", "program": "our DFT code", "known_error": "In our tests on 61 crystals, our DFT code and VASP agreed within 0.05 eV on a centre and 1 point on a share nine times in ten, but another choice of orbitals often changes a share by 10 to 60% of itself, and typically moves a centre by 0.1 eV, or by 0.3 for an early metal's d and 0.7 for a metal's p."}, "notes": ["Our DFT code projects the states on free atoms' orbitals, made orthogonal by Löwdin's method, and our own script averages over energy, so counts and shares are approximate.", "A shell's centre is the mean energy of the middle 80% of its filled states, over all its element's atoms, and its marks are the means around their 10% and 90% points. Its count includes its share of the bonds, so a formally empty shell has one too.", "Energies are from the Fermi level, and states are counted down to −17 eV. A shell may have gaps between its marks, so its centre is a mean and needn't be a level. Weight in a distant band can pull a mark far out, and the centre too.", "Densities of states are of both spins, and are converged to about 5%, except beside narrow peaks and in dips. Those at the Fermi level are averaged over about 0.1 eV, so beside a steep edge they take in its tail.", "The rest of the states lies in shells that aren't named, such as most elements' outer s, or in no orbital, as between the atoms. Most metals' empty p shells aren't projected on, so their neighbours' counts and shares take in part of that weight.", "The d shell of Y is wide enough to take in part of the neighbours' states, so its weight in the filled states and at the Fermi level can be too high."], "caution": "The crystal's structure or ground state is in some doubt; see the notes after the results.", "structure": {"cell": {"a": 5.658, "b": 16.945, "c": 13.466}, "sites": [["Y", "8a", 0, 0, 0], ["Y", "16b", -0.0002, 0.1687, 0.5046], ["Si", "8a", 0, 0, 0.4362], ["Si", "16b", 0.0135, 0.3358, 0.5867], ["Si", "16b", 0.0224, 0.1738, 0.9117]], "relaxed_in": "r²SCAN", "starting_structure": "a calculated one from the Alexandria database"}, "values": {"filled_shells": {"Y 4d": {"electrons_per_atom": 2.3, "centre_eV": -2.64, "lower_mark_eV": -8.0, "upper_mark_eV": -0.5}, "Si 3p": {"electrons_per_atom": 2.9, "centre_eV": -3.53, "lower_mark_eV": -7.8, "upper_mark_eV": -1.2}}, "states_at_the_fermi_level_per_eV_per_atom": 0.39, "mean_states_per_eV_per_atom_in_ranges_from_the_fermi_level": {"−1.5 to 0 eV": 0.39, "−0.3 to 0 eV": 0.36, "0 to 0.3 eV": 0.36, "0 to 1.5 eV": 0.36}, "shares_at_the_fermi_level_percent": {"Y 4d": 59, "Si 3p": 30, "the rest": 11}, "states_at_the_fermi_level_per_eV_per_atom_of_its_element": {"Y 4d": 0.61, "Si 3p": 0.19}}, "ground_state": {"method": "r²SCAN", "program": "our DFT code", "energy_above_hull_meV_per_atom": 7, "magnetic_order": "none"}, "notes_on_the_results": {"notes": ["Within 1.5 eV of the Fermi level the density of states, per eV and atom and averaged over about 0.1 eV, is highest (0.57) at −1.30 eV. Within 1.5 eV of the Fermi level it is lowest (0.18) at +0.40 eV.", "The remaining notes are on the crystal's structure and ground state.", "The crystal lies 7 meV per atom above another structure of this formula, one from our own calculations in space group P-62c."]}, "run_times": {"this_property": ["Our DFT code, r²SCAN single point with density of states (16 atoms, 7×7×7 k-mesh, 13×13×13 k-mesh for the density of states): 83 s on 16 vCPUs (AMD EPYC)."]}}